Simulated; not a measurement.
{"formula": "C14H9Cl2N3O3S", "space_group": "P-1", "property": "orbital make-up of the electronic states", "method": {"name": "r²SCAN+rVV10, with Löwdin's projections of the states", "program": "our DFT code", "known_error": "In our tests on 61 crystals, our DFT code and VASP agreed within 0.05 eV on a centre and 1 point on a share nine times in ten, but another choice of orbitals often changes a share by 10 to 60% of itself, and typically moves a centre by 0.1 eV, or by 0.3 for an early metal's d and 0.7 for a metal's p."}, "notes": ["Our DFT code projects the states on free atoms' orbitals, made orthogonal by Löwdin's method, and our own script averages over energy, so counts and shares are approximate.", "A shell's centre is the mean energy of the middle 80% of its filled states, over all its element's atoms, and its marks are the means around their 10% and 90% points. Its count includes its share of the bonds, so a formally empty shell has one too.", "Energies are from the valence-band top, and states are counted down to −12 eV. A shell may have gaps between its marks, so its centre is a mean and needn't be a level. Weight in a distant band can pull a mark far out, and the centre too.", "The shares of the highest filled and the lowest empty state are means over any states that are degenerate with them. Those within 0.3 eV can differ, since a flatter band nearby can outweigh that state.", "The rest of the states lies in shells that aren't named, such as most elements' outer s, or in no orbital, as between the atoms."], "caution": "Some of these results are doubtful; see the notes after them.", "values": {"filled_shells": {"C 2p": {"electrons_per_atom": 2.6, "centre_eV": -5.35, "lower_mark_eV": -9.7, "upper_mark_eV": -1.5}, "H 1s": {"electrons_per_atom": 0.6, "centre_eV": -6.57, "lower_mark_eV": -10.2, "upper_mark_eV": -4.0}, "O 2p": {"electrons_per_atom": 4.4, "centre_eV": -4.11, "lower_mark_eV": -8.8, "upper_mark_eV": -1.8}, "N 2p": {"electrons_per_atom": 3.0, "centre_eV": -6.86, "lower_mark_eV": -10.3, "upper_mark_eV": -1.7}, "S 3p": {"electrons_per_atom": 4.3, "centre_eV": -1.25, "lower_mark_eV": -4.8, "upper_mark_eV": 0.0}, "Cl 3p": {"electrons_per_atom": 5.0, "centre_eV": -3.55, "lower_mark_eV": -6.9, "upper_mark_eV": -1.7}}, "shares_within_0.3_eV_of_the_valence_band_top_percent": {"S 3p": 66, "C 2p": 18, "N 2p": 8, "Cl 3p": 4, "O 2p": 2, "the rest": 3}, "shares_within_0.3_eV_of_the_conduction_band_bottom_percent": {"O 2p": 40, "C 2p": 29, "N 2p": 26, "S 3p": 1, "the rest": 3}, "shares_of_the_highest_filled_state_percent": {"S 3p": 68, "C 2p": 17, "N 2p": 7, "Cl 3p": 3, "O 2p": 2, "the rest": 2}, "shares_of_the_lowest_empty_state_percent": {"O 2p": 37, "C 2p": 36, "N 2p": 23, "S 3p": 1, "the rest": 2}}, "structure": {"cell": {"a": 6.866, "b": 8.085, "c": 13.775, "alpha": 73.75, "beta": 81.89, "gamma": 77.64}, "sites": [["C", "2i", 0.008, 0.2338, 0.0371], ["C", "2i", 0.0627, 0.6769, 0.1392], ["C", "2i", 0.103, 0.4052, 0.8358], ["C", "2i", 0.1092, 0.7615, 0.0389], ["C", "2i", 0.1454, 0.4599, 0.6492], ["C", "2i", 0.1727, 0.3165, 0.0113], ["C", "2i", 0.2202, 0.4021, 0.9114], ["C", "2i", 0.2437, 0.7442, 0.5515], ["C", "2i", 0.3051, 0.0192, 0.431], ["C", "2i", 0.3068, 0.8411, 0.4471], ["C", "2i", 0.3686, 0.112, 0.3351], ["C", "2i", 0.3731, 0.761, 0.3675], ["C", "2i", 0.4359, 0.0347, 0.2553], ["C", "2i", 0.4376, 0.8575, 0.2725], ["H", "2i", 0.1567, 0.6728, 0.1966], ["H", "2i", 0.1942, 0.6197, 0.7276], ["H", "2i", 0.1876, 0.5483, 0.4971], ["H", "2i", 0.2616, 0.3158, 0.0705], ["H", "2i", 0.2564, 0.0834, 0.4918], ["H", "2i", 0.3478, 0.4676, 0.8915], ["H", "2i", 0.3798, 0.622, 0.3787], ["H", "2i", 0.4898, 0.1116, 0.1828], ["H", "2i", 0.4919, 0.7934, 0.212], ["O", "2i", 0.2327, 0.8069, 0.6242], ["O", "2i", 0.3243, 0.3605, 0.3916], ["O", "2i", 0.4184, 0.3819, 0.2325], ["N", "2i", 0.1506, 0.5024, 0.7362], ["N", "2i", 0.2018, 0.5809, 0.5614], ["N", "2i", 0.3701, 0.2972, 0.3183], ["S", "2i", 0.0868, 0.277, 0.6381], ["Cl", "2i", 0.0504, 0.8705, 0.8382], ["Cl", "2i", 0.3212, 0.8555, 0.0097]], "relaxed_in": "r²SCAN+rVV10", "starting_structure": "a measured one from the Crystallography Open Database"}, "ground_state": {"method": "r²SCAN+rVV10", "program": "our DFT code", "energy_above_hull_meV_per_atom": 369, "magnetic_order": "none"}, "notes_on_the_results": {"notes": ["What a shell has below the lowest energy that is counted, as in the 2s bands of N, O and F, is left out, so its count can be short. That limit may run through a band here, so the marks and centres of H 1s and N 2p may depend on it.", "The remaining notes are on the crystal's structure and ground state.", "Its volume ends 6% smaller than in the measured structure from which it began. The calculation leaves out thermal and zero-point expansion.", "In our tests on crystals of molecules, so narrow a gap in r²SCAN+rVV10 was typically 25 to 40% narrower than HSE06's, which may itself be too narrow."]}, "run_times": {"this_property": ["Our DFT code, r²SCAN+rVV10 single point with density of states (64 atoms, 48 k-points, 360-point k-mesh for the density of states): 3.8 min on 16 vCPUs (AMD EPYC)."]}}